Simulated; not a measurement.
{"formula": "Rb3NaU3Se8", "space_group": "C2/m", "property": "band gap", "method": {"name": "HSE06, without phonons or spin–orbit coupling", "program": "dft", "known_error": "We have no test on such magnets, and in our tests on four magnetic dioxides of actinides HSE06 missed the measured gap by 0.3 eV on average."}, "notes": ["The least direct gap is taken within one spin.", "Spin–orbit coupling, which is left out, splits a partly filled f shell, and may change this gap markedly.", "Coordinates of k are in the reciprocal axes of the conventional cell.", "The remaining notes are on the crystal's structure and ground state.", "A partly filled 5f shell has several states in r²SCAN, and a calculation can end in one that is up to 0.1 eV per atom above the lowest, with another gap and another ranking of the magnetic orders.", "The ground state's moments on uranium are the spins alone, without the orbital moments that spin–orbit coupling brings. The real moments on uranium, and their order, may be quite different, or they may vanish.", "r²SCAN puts the filled 5f levels of uranium too high and the empty ones too low, so the real gap may be much wider than r²SCAN's.", "r²SCAN+rVV10 can choose the wrong magnetic order, or give one to a crystal that really has none."], "caution": "Some of these results are doubtful; see the notes after them.", "values": {"band_gap_eV": 2.23, "gap_type": "indirect", "valence_top_at": "Γ", "conduction_bottom_at": "zone-boundary point k = (1, 0, −0.5)", "least_direct_gap_eV": 2.39, "least_direct_gap_at": "zone-boundary point k = (0, 0, 0.5)", "band_gap_with_spin_orbit_eV": null}, "structure": {"cell": {"a": 14.622, "b": 8.477, "c": 9.374, "beta": 122.03}, "sites": [["Rb", "2a", 0, 0, 0], ["Rb", "4e", 0.25, 0.25, 0], ["Na", "2d", 0, 0.5, 0.5], ["U", "2c", 0, 0, 0.5], ["U", "4f", 0.25, 0.25, 0.5], ["Se", "4i", 0.2337, 0, 0.6961], ["Se", "4i", 0.2606, 0, 0.3065], ["Se", "8j", 0.0229, 0.2355, 0.309]], "relaxed_in": "r²SCAN+rVV10", "starting_structure": "a calculated one from the Alexandria database"}, "ground_state": {"method": "r²SCAN+rVV10", "program": "dft", "energy_above_hull_meV_per_atom": 8, "band_gap_eV": 0.42, "band_gap_with_spin_orbit_eV": 0.35, "magnetic_order": "ferromagnetic", "kind_of_order_is_decided_in_this_method": false}, "notes_on_the_results": {"notes": ["Both edges belong to the majority spin.", "HSE06's state is the lower of two that were found with the d or f orbitals filled differently, by 1 meV per atom.", "HSE06 with spin–orbit coupling isn't set up here for magnets. The change that the coupling makes in r²SCAN+rVV10 would leave a gap of 2.16 eV, but what it does to this partly filled shell there needn't hold in HSE06.", "The remaining notes are on the crystal's structure and ground state.", "The magnetic order is undecided, since the lowest states are too close to rank with confidence."]}, "run_times": {"this_property": ["HSE06 single point with band energies, 2 runs (15 atoms, 16 k-points, bands at 7 k-points, spin-polarised): 62 to 90 min each on 16 vCPUs (Intel Xeon).", "PBEsol+U single point, 2 runs (15 atoms, 9 k-points, spin-polarised): 41 s to 5.2 min each on 4 vCPUs (Intel Xeon).", "PBEsol+U search for the lowest filling of the orbitals (15 atoms, 9 k-points, spin-polarised, light settings): 5.7 min on 16 vCPUs (Intel Xeon).", "Together these used 42 vCPU-hours."]}}